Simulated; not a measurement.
{"formula": "PbEu2S3", "space_group": "P-3m1", "property": "orbital make-up of the electronic states", "method": {"name": "r²SCAN+rVV10, with Löwdin's projections of the states", "program": "our DFT code", "known_error": "In our tests on 61 crystals, our DFT code and VASP agreed within 0.05 eV on a centre and 1 point on a share nine times in ten, but another choice of orbitals often changes a share by 10 to 60% of itself, and typically moves a centre by 0.1 eV, or by 0.3 for an early metal's d and 0.7 for a metal's p."}, "notes": ["Our DFT code projects the states on free atoms' orbitals, made orthogonal by Löwdin's method, and our own script averages over energy, so counts and shares are approximate.", "A shell's centre is the mean energy of the middle 80% of its filled states, over all its element's atoms, and its marks are the means around their 10% and 90% points. Its count includes its share of the bonds, so a formally empty shell has one too.", "Energies are from the Fermi level, and states are counted down to −12 eV, or −17 for Pb 6s, Pb 6p, Eu 5d and S 3p. A shell may have gaps between its marks, so its centre is a mean and needn't be a level. Weight in a distant band can pull a mark far out, and the centre too.", "Densities of states are of both spins, and are converged to about 5%, except beside narrow peaks and in dips. Those at the Fermi level are averaged over about 0.1 eV, so beside a steep edge they take in its tail.", "The rest of the states lies in shells that aren't named, such as most elements' outer s, or in no orbital, as between the atoms. Most metals' empty p shells aren't projected on, so their neighbours' counts and shares take in part of that weight.", "The d shell of Eu is wide enough to take in part of the neighbours' states, so its weight in the filled states and at the Fermi level can be too high.", "These states are calculated without spin–orbit coupling, which would split Eu 4f and Pb 6p.", "The remaining notes are on the crystal's structure and ground state.", "r²SCAN can make the volume of a compound of divalent Eu 5% too small."], "caution": "Some of these results are doubtful; see the notes after them.", "structure": {"cell": {"a": 4.159, "c": 10.251}, "sites": [["Pb", "1a", 0, 0, 0], ["Eu", "2d", "1/3", "2/3", 0.3357], ["S", "1b", 0, 0, 0.5], ["S", "2d", "1/3", "2/3", 0.8254]], "relaxed_in": "r²SCAN+rVV10", "starting_structure": "a calculated one from the Open Quantum Materials Database"}, "values": {"filled_shells": {"Pb 6s": {"electrons_per_atom": 1.9, "centre_eV": -8.58, "lower_mark_eV": -10.7, "upper_mark_eV": -2.8}, "Pb 6p": {"electrons_per_atom": 1.5, "centre_eV": null, "lower_mark_eV": null, "upper_mark_eV": -3.6}, "Eu 5d": {"electrons_per_atom": 1.4, "centre_eV": null, "lower_mark_eV": null, "upper_mark_eV": -2.0}, "Eu 4f": {"electrons_per_atom": 6.9, "centre_eV": -0.29, "lower_mark_eV": -0.4, "upper_mark_eV": -0.2}, "S 3p": {"electrons_per_atom": 4.6, "centre_eV": -4.04, "lower_mark_eV": -5.3, "upper_mark_eV": -3.0}}, "states_at_the_fermi_level_per_eV_per_atom": 0.1, "mean_states_per_eV_per_atom_in_ranges_from_the_fermi_level": {"−1.5 to 0 eV": 1.56, "−0.3 to 0 eV": 4.36, "0 to 0.3 eV": 0.053, "0 to 1.5 eV": 0.4}, "shares_at_the_fermi_level_percent": {"Eu 4f": 90, "S 3p": 5, "Eu 5d": 4, "Pb 6p": 1, "the rest": 1}, "states_at_the_fermi_level_per_eV_per_atom_of_its_element": {"Pb 6s": 0.0, "Pb 6p": 0.005, "Eu 5d": 0.012, "Eu 4f": 0.27, "S 3p": 0.01}}, "ground_state": {"method": "r²SCAN+rVV10", "program": "our DFT code", "energy_above_hull_meV_per_atom": 18, "magnetic_order": "ferromagnetic", "kind_of_order_is_decided_in_this_method": false}, "notes_on_the_results": {"notes": ["Part of Pb 6p lies far down, among the s bands, which pull its lower mark down to −13.3 eV, and can pull its centre too, which comes out at −5.65 eV, so neither is given as a value.", "Part of Eu 5d lies far down, among the s bands, which pull its lower mark down to −13.8 eV, and can pull its centre too, which comes out at −5.61 eV, so neither is given as a value.", "Averaged over about 0.1 eV, the curve that gives the ranges' means has 0.299 at its own Fermi level, so the figures at the Fermi level depend much on how the states are smeared and sampled.", "Within 1.5 eV of the Fermi level the density of states, per eV and atom and averaged over about 0.1 eV, is highest (8.78) at −0.30 eV. It stays above half of that from −0.42 to −0.18 eV. Unaveraged, it is under 0.002, as in a gap or a very light band, from about −2.15 to −0.50 eV.", "The remaining notes are on the crystal's structure and ground state.", "The magnetic order is undecided, since the lowest states are too close to rank with confidence.", "r²SCAN puts europium's filled 4f states too high, which often closes a gap, and then makes its magnetic order unreliable. In that functional the crystal's electrons nearly fill whole bands, so the real one may well be a semiconductor.", "Spin–orbit coupling takes the ground state's density of states at the Fermi level from 0.10 to 0.43 per eV per atom.", "r²SCAN+rVV10 can choose the wrong magnetic order in a metal."]}, "run_times": {"this_property": ["Our DFT code, r²SCAN+rVV10 single point with density of states (6 atoms, 400 k-points, 2,268-point k-mesh for the density of states, spin-polarised): 23 s on 16 vCPUs (AMD EPYC)."]}}